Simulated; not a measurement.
{"formula": "NbAl3", "space_group": "I4/mmm", "property": "relaxed structure and ground state", "method": {"name": "PBE0", "program": "dft", "in_general": "The crystal is relaxed with density functional theory in a plane-wave PAW code, using PBE0, a hybrid functional with a quarter of exact exchange, with spin. DFT starts from a learned potential's guess (PET-MAD or PET-OMat) where that lies near the starting structure, and from the starting structure too where the guess goes far. A few collinear magnetic orders are tried wherever a moment survives, and the relaxation keeps the starting symmetry unless such an order lowers it. All this is at 0 K, for perfectly ordered crystals, without zero-point energy, spin–orbit coupling, a Hubbard U or long-range dispersion forces. Here r²SCAN relaxes each crystal first and searches its magnetic orders. PBE0 then relaxes it again on a coarser k-mesh, and its energy is corrected to the usual mesh by the change that r²SCAN shows between the two. In HSE06, where we tested it, that leaves an error of about 2 meV per atom in an insulator, and up to 20 in a metal. Where both functionals give a crystal no moments and a gap of over 0.15 eV, and r²SCAN shows that the coarser mesh displaces its structure, that is corrected in the same way."}, "notes": ["PBE0 began from r²SCAN's result, and ran on a coarser k-mesh. Its energy is corrected to the usual mesh by the change that r²SCAN shows between the two, which in a metal leaves it uncertain by 5 to 20 meV per atom."], "structure": {"cell": {"a": 3.825, "c": 8.583}, "sites": [["Nb", "2a", 0, 0, 0], ["Al", "2b", 0, 0, 0.5], ["Al", "4d", 0, 0.5, 0.25]], "relaxed_in": "PBE0", "starting_structure": "a calculated one from the Materials Project", "before_relaxation": {"space_group": "I4/mmm", "cell": {"a": 3.834, "c": 8.585}, "sites": [["Nb", "2a", 0, 0, 0], ["Al", "2b", 0, 0, 0.5], ["Al", "4d", 0, 0.5, 0.25]]}}, "values": {"volume_Å3_per_atom": 15.7, "density_g_per_cm3": 4.6, "formation_energy_eV_per_atom": -0.563, "band_gap_eV": 0.0, "magnetic_order": "none"}, "notes_on_the_results": {"notes": ["Relaxed NbAl₃: space group I4/mmm, 4 atoms in the primitive cell, 15.70 Å³ per atom, 4.60 g/cm³", "Neighbours: Nb has 12 Al (4 at 2.70 and 8 at 2.87 Å) [cuboctahedron]. Al1 has 4 Nb at 2.70 Å and 8 Al at 2.87 Å [cuboctahedron]. Al2 has 8 Al (4 at 2.70 and 4 at 2.87 Å) and 4 Nb at 2.87 Å [cuboctahedron]. The shortest Nb–Nb distance is 3.83 Å.", "Formation energy: −0.563 eV per atom, from bcc Nb (space group Im-3m) and fcc Al (space group Fm-3m).", "Magnetism: no moments. No lower state with moments came from a search in r²SCAN, or from a start with high spins in PBE0.", "r²SCAN had relaxed the crystal to 15.76 Å³ per atom.", "Band gap (PBE0): none, so it is a metal."]}, "run_times": {"this_calculation": ["r²SCAN single point, 5 runs (4 atoms): from 4 s (147 k-points, spin-polarised) to 7 s (3,456 k-points) on 4 vCPUs, summing to 28 s.", "r²SCAN relaxation (4 atoms, 600 k-points, 4 steps): 10 s on 4 vCPUs (AMD EPYC 7R43).", "r²SCAN relaxation (4 atoms, 3,456 k-points, 5 steps): 5 s on 16 vCPUs (AMD EPYC).", "PBE0 single point, 3 runs (4 atoms, 432 k-points): from 37 s to 65 s (spin-polarised) on 16 vCPUs (AMD EPYC), summing to 2.6 min.", "PBE0 relaxation (4 atoms, 432 k-points, 4 steps): 1.7 min on 16 vCPUs (AMD EPYC).", "Together these used 72 vCPU-minutes."]}}